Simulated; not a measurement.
{"formula": "TiNb2Mn", "space_group": "I4/mmm", "property": "electric field gradients and quadrupole couplings", "method": {"name": "r²SCAN", "program": "dft", "known_error": "In our tests on 74 crystals, 83 quadrupole couplings of various elements lay typically 10% from the measured ones, and within 25% four times in five, though small ones can be far off."}, "notes": ["The gradients are for atoms at rest. Vzz is the tensor's principal value of largest size. A coupling is the size of eQVzz/h, for the isotope's tabulated quadrupole moment Q (Stone, IAEA, INDC(NDS)-0833, 2021). A site's number counts its element's sites in the structure's order."], "caution": "Some of these results are doubtful; see the notes after them.", "structure": {"cell": {"a": 4.327, "c": 13.447}, "sites": [["Ti", "4e", 0, 0, 0.1439], ["Nb", "4c", 0, 0.5, 0], ["Nb", "4e", 0, 0, 0.3619], ["Mn", "4d", 0, 0.5, 0.25]], "relaxed_in": "r²SCAN", "starting_structure": "a calculated one from the Alexandria database"}, "values": {"sites": {"Ti": {"Vzz_1e21_V_per_m2": 0.6, "asymmetry": 0.0, "isotope": "49Ti", "quadrupole_coupling_size_MHz": 3.6, "highest_NQR_line_MHz": 0.771}, "Nb1": {"Vzz_1e21_V_per_m2": -2.04, "asymmetry": 0.58, "Vzz_axis": "along c", "isotope": "93Nb", "quadrupole_coupling_size_MHz": 15.7, "highest_NQR_line_MHz": 2.55}, "Nb2": {"Vzz_1e21_V_per_m2": 2.59, "asymmetry": 0.0, "Vzz_axis": "along c (towards a neighbouring Ti)", "isotope": "93Nb", "quadrupole_coupling_size_MHz": 20.1, "highest_NQR_line_MHz": 3.34}, "Mn": {"Vzz_1e21_V_per_m2": -0.78, "asymmetry": 0.0, "isotope": "55Mn", "quadrupole_coupling_size_MHz": 6.25, "highest_NQR_line_MHz": 1.88}}}, "ground_state": {"method": "r²SCAN", "program": "dft", "energy_above_hull_meV_per_atom": 87, "magnetic_order": "none"}, "notes_on_the_results": {"notes": ["By Löwdin's projections, Nb1's d orbitals hold 4.48 electrons, and dxy + dx²−y² − (dxz + dyz)/2 − dz² is −0.05, with z along the axis of Vzz; Nb2's d orbitals hold 4.42 electrons, and dxy + dx²−y² − (dxz + dyz)/2 − dz² is +0.02, with z along the axis of Vzz. These counts move charge from anions to cations, so they compare only between sites with like neighbours, and to about 0.03 electron. A positive imbalance makes Vzz more positive, but uneven p orbitals, which aren't counted, often outweigh it.", "At Ti and Mn, a coarser mesh of k-points may change the gradient by up to a quarter, or by 0.04 × 10²¹ V/m² where it is small."]}, "run_times": {"this_property": ["r²SCAN single point with electric field gradients (8 atoms, 3,200 k-points): 17 s on 16 vCPUs (AMD EPYC).", "r²SCAN single point with electric field gradients (8 atoms, 1,728 k-points): 27 s on 4 vCPUs (AMD EPYC).", "r²SCAN single point (8 atoms, 800 k-points): 24 s on 4 vCPUs (AMD EPYC).", "Together these used 7.9 vCPU-minutes."]}}